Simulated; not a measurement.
{"formula": "TiMoGe", "space_group": "Pmmn", "property": "Bader charges", "method": {"name": "r²SCAN, with Bader's analysis of the density", "program": "our DFT code", "known_error": "In our tests on over 100 crystals, our DFT code's and VASP's mean charges of an element differed by 0.01 e in the median, and by about 0.3 e at most, in perchlorates, where our DFT code's match a calculation with all the electrons."}, "notes": ["A Bader charge is not an oxidation state: in a salt it's usually smaller, and in an alloy it also counts how the atoms share the space.", "Our own script averages the atoms' charges, and gives any maximum of the density on a bond between two like atoms of a non-metal or metalloid to those atoms.", "Electrons between the atoms, as in an electride, count as an atom's unless the density has a maximum there."], "caution": "The crystal's structure or ground state is in some doubt; see the notes after the results.", "values": {"mean_charges_e": {"Ti": 1.27, "Mo": 0.01, "Ge": -1.28}, "mean_basin_volumes_Å3": {"Ti": 11.2, "Mo": 15.9, "Ge": 20.4}}, "structure": {"origin_choice": 2, "cell": {"a": 3.303, "b": 4.11, "c": 7.011}, "sites": [["Ti", "2a", 0.25, 0.25, 0.1503], ["Mo", "2b", 0.25, 0.75, 0.5133], ["Ge", "2a", 0.25, 0.25, 0.7806]], "relaxed_in": "r²SCAN", "starting_structure": "a calculated one from the Alexandria database"}, "ground_state": {"method": "r²SCAN", "program": "our DFT code", "energy_above_hull_meV_per_atom": 50, "magnetic_order": "none"}, "notes_on_the_results": {"notes": ["The remaining notes are on the crystal's structure and ground state.", "The crystal lies 50 meV per atom above another structure of this formula, one built by analogy with a form of HfMoGe, in space group Pnma."]}, "run_times": {"this_property": ["Our DFT code, r²SCAN single point with Bader charges (6 atoms, 880 k-points): 34 s on 4 vCPUs (Intel Xeon)."]}}